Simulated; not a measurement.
{"formula": "MgCd2ZnO4", "space_group": "Imma", "property": "elastic stiffness", "method": {"name": "r²SCAN, from the stresses under strains of about 1% with the atoms relaxed, at 0 K", "program": "dft", "known_error": "In our tests of r²SCAN on semiconductors and insulators without moments, the bulk modulus was typically 6% from the measured one (167 crystals), and the shear modulus 4%, mostly too high (57)."}, "notes": ["The constants are the independent ones, in Voigt's notation, with x along a and y in the plane of a and b.", "The first three moduli are a polycrystal's, as Hill's means of Reuss's and Voigt's bounds, and they give the sound speeds and the Debye temperature. The hydrostatic bulk modulus is a single crystal's, in the limit of zero pressure. The minimum conductivity is Cahill's estimate of what vibrations alone would carry in the same solid fully disordered, at high temperature, and isn't the crystal's.", "An elastically stable crystal can still have unstable vibrations.", "The remaining notes are on the crystal's structure and ground state.", "The gap of an oxide of Zn, Cd, In or tetravalent Sn in r²SCAN is often half the real one."], "structure": {"cell": {"a": 6.327, "b": 6.345, "c": 8.975}, "sites": [["Mg", "4c", 0.25, 0.25, 0.25], ["Cd", "4a", 0, 0, 0], ["Cd", "4d", 0.25, 0.25, 0.75], ["Zn", "4b", 0, 0, 0.5], ["O", "8h", 0, 0.0206, 0.2577], ["O", "8i", 0.2314, 0.25, 0.4894]], "relaxed_in": "r²SCAN", "starting_structure": "a calculated one from the Alexandria database"}, "values": {"bulk_modulus_GPa": 161, "shear_modulus_GPa": 65.0, "young_modulus_GPa": 172, "poisson_ratio": 0.32, "elastically_stable": true, "elastic_constants_GPa": {"C11": 260, "C12": 104, "C13": 117, "C22": 251, "C23": 133, "C33": 230, "C44": 75.1, "C55": 72.1, "C66": 53.2}, "density_g_per_cm3": 6.98, "hydrostatic_bulk_modulus_GPa": 161, "bulk_modulus_bounds_GPa": [161, 161], "shear_modulus_bounds_GPa": [64.0, 66.0], "universal_anisotropy_index": 0.16, "bulk_over_shear_modulus": 2.48, "young_moduli_along_x_y_z_GPa": [193, 168, 142], "linear_compressibilities_along_x_y_z_per_TPa": [2.09, 1.98, 2.14], "longitudinal_sound_speed_km_per_s": 5.96, "transverse_sound_speed_km_per_s": 3.05, "mean_sound_speed_km_per_s": 3.42, "debye_temperature_K": 454, "minimum_lattice_thermal_conductivity_W_per_m_K": 1.3}, "ground_state": {"method": "r²SCAN", "program": "dft", "energy_above_hull_meV_per_atom": 77, "magnetic_order": "none"}, "run_times": {"this_property": ["r²SCAN relaxation in a fixed cell for the elastic constants, 7 runs (16 atoms, 300 k-points): from 12 s (1 step) to 31 s (4 steps) on 16 vCPUs (AMD EPYC), summing to 2.6 min."]}}